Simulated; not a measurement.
{"material": "amorphous La₅₂Hf₄₈ oxide", "nominal_atomic_percent": {"Hf": 17.52, "La": 18.98, "O": 63.5}, "how_its_cells_were_made": "The learned potential PET-MAD-S 1.6 cooled 6 melts of about 100 atoms (starting temperature 4400 to 4500 K) at 98 to 290 K/ps, with its pressure corrected to DFT's, to 45% of their starting temperature, and then to 300 K in a few ps. VASP, in r²SCAN+rVV10 without spin, then relaxed each glass's atoms and volume at 0 K. Springs kept the hot anions from pairing. So fast a quench leaves more disorder than a real glass has, and the composition may really crystallise or unmix.", "cell": "Number 6 of 6. One cell's values scatter about the glass's.", "atoms_in_the_cell": {"Hf": 18, "La": 20, "O": 66}, "structure": {"method": "A learned potential's quench, last relaxed in r²SCAN+rVV10 by our DFT code.", "cubic_cell_side_angstrom": 11.61, "positions_angstrom": {"Hf": [[7.09, 8.34, 5.3], [7.93, 1.18, 9.84], [5.74, 3.08, 10.82], [8.11, 3.24, 1.54], [1.88, 8.54, 0.33], [5.84, 4.87, 5.99], [3.47, 4.37, 8.19], [0.76, 6.95, 3.49], [4.32, 0.4, 0.21], [4.57, 10.17, 6.33], [7.39, 9.89, 8.37], [2.93, 4.81, 4.03], [6.12, 1.49, 7.19], [5.76, 8.67, 0.49], [0.33, 10.75, 2.07], [7.79, 11.1, 1.35], [0.66, 10.48, 5.31], [0.08, 7.03, 9.74]], "La": [[2.11, 10.51, 8.59], [5.07, 7.02, 9.35], [8.31, 6.93, 10.87], [9.12, 4.91, 4.65], [8.1, 0.18, 4.68], [0.5, 2.48, 2.95], [1.39, 1.77, 10.64], [9.44, 8.57, 2.74], [10.42, 0.79, 7.43], [2.82, 1.79, 6.11], [5.21, 2.24, 3.16], [3.56, 8.95, 3.27], [6.09, 5.75, 2.4], [0.24, 4.44, 6.81], [10.91, 5.04, 0.88], [10.54, 10.31, 10.61], [2.91, 4.98, 0.23], [2.44, 7.25, 6.73], [8.51, 4.26, 8.52], [10.28, 7.83, 6.73]], "O": [[6.09, 1.09, 11.09], [1.14, 4.93, 3.05], [8.41, 5.27, 1.13], [7.56, 9.7, 3.85], [9.73, 5.42, 6.86], [3.86, 8.45, 11.33], [2.91, 10.4, 5.17], [4.76, 3.15, 7.03], [10.28, 10.69, 5.71], [3.93, 9.01, 7.78], [4.22, 0.36, 7.3], [0.35, 9.05, 3.75], [0.38, 6.57, 7.91], [5.78, 1.11, 5.15], [1.09, 8.88, 10.02], [0.2, 0.11, 9.32], [0.89, 9.12, 6.82], [3.87, 0.89, 2.01], [7.46, 1.22, 2.37], [10.03, 3.2, 2.1], [6.53, 0.08, 8.69], [1.1, 6.54, 11.43], [9.53, 2.16, 9.05], [0.27, 0.62, 0.81], [9.01, 10.93, 8.82], [1.96, 3.03, 8.35], [5.44, 8.05, 2.32], [7.18, 5.94, 9.23], [1.13, 3.55, 0.52], [8.98, 7.53, 4.77], [5.97, 3.62, 1.13], [10.06, 8.21, 9.53], [2.85, 11.48, 10.58], [7.46, 3.88, 3.36], [6.62, 8.88, 9.92], [2.54, 4.68, 6.18], [6.61, 10.29, 6.44], [0.2, 6.46, 5.34], [4.74, 5.92, 7.27], [4.58, 4.53, 9.92], [8.69, 0.1, 11.37], [2.71, 6.08, 8.94], [2.67, 2.77, 4.02], [6.64, 2.64, 8.91], [4.9, 4.32, 4.37], [7.91, 8.99, 0.86], [7.48, 3.92, 6.38], [11.43, 9.12, 0.88], [3.81, 2.37, 11.23], [10.64, 6.58, 2.58], [6.05, 6.7, 0.06], [9.65, 10.87, 2.31], [0.67, 0.24, 3.74], [2.13, 7.48, 2.0], [1.09, 0.35, 6.68], [2.74, 6.87, 4.42], [2.2, 10.13, 1.56], [5.74, 10.64, 1.01], [3.84, 5.09, 2.22], [7.92, 8.3, 7.18], [5.04, 8.61, 5.14], [10.3, 5.59, 10.24], [6.68, 6.35, 4.89], [10.96, 3.17, 5.15], [8.09, 1.17, 6.71], [7.91, 2.93, 11.1]]}}, "density": {"method": "The volume that VASP's r²SCAN+rVV10 gave after the learned potential's quench.", "known_error": "It was 4% from the measured density (root mean square) in 45 oxide glasses and dense films.", "g_per_cm3": 7.48}, "thermal_conductivity": {"method": "Calculated by the harmonic theory of Allen and Feldman, in r²SCAN+rVV10 without spin, by our plane-wave PAW DFT code. That relaxed the cell's atoms again at its volume, to 0.003 eV/Å, and found its force constants by perturbation theory, at 500 eV and Γ. They were interpolated to 4×4×4 wavevectors, with the long-ranged forces of the Born charges. A mode's diffusivity sums its couplings to the others by the heat flux, and we gave that sum's delta function a Gaussian's standard deviation of 0.89 meV, which is four spacings of the lower half of the modes. The modes have Bose–Einstein statistics, and the structure is frozen at every temperature. Anharmonicity, the long free paths of sound waves, any electrons' heat and a film's interfaces are left out.", "known_error": "It usually reads low, and it failed its check on films. For about 55 bulk oxide glasses at room temperature, it gave a median 0.8 of the measured value, and 0.65 to 1.1 for eight in ten. About a quarter of those were measured as diffusivities, which we multiplied by our own heat capacities. For 19 oxide and nitride films the median was 0.8 too, but that range was 0.5 to 1.6, and it predicted the changes between one laboratory's films no better than assuming none. In–Zn and In–Ga–Zn oxides read 0.45 to 0.75, and no oxide of Hf or Zr could be checked. Other temperatures are nearly unchecked, and the cold values can be much lower still, as Si₃N₄'s was at 100 K.", "at_300_k_w_per_m_k": 0.711, "along_x_y_and_z_at_300_k_w_per_m_k": [0.733, 0.664, 0.737], "by_temperature_w_per_m_k": {"100 K": 0.388, "150 K": 0.516, "200 K": 0.607, "250 K": 0.669, "300 K": 0.711, "400 K": 0.762, "500 K": 0.789, "600 K": 0.804}}, "dielectric_response": {"method": "Perturbation theory in r²SCAN+rVV10 by our DFT code, on a shifted 2×2×2 mesh, with the ions' part from the harmonic modes at Γ. One soft mode can dominate that part in a cell.", "known_error": "These weren't themselves checked against measurements. In 356 oxide cells both constants were a median 2% above those of a method in VASP, whose static constant erred by about 25% against measured oxides. That one was 1.6 to 1.8 times too high for five of nine films with much La or Zr, and only 0.4 to 0.6 of the four highest measured constants, those of Nb₂O₅, SrTa₂O₆, LaLuO₃ and a bismuth borate.", "electronic_dielectric_constant": 4.18, "static_dielectric_constant": 23.7, "mean_born_charges_e": {"Hf": 4.73, "La": 4.14, "O": -2.54}}, "notes_on_the_results": {"remarks": ["2 of the 6 melts showed Bragg peaks at first, and ended amorphous only when cooled again, faster."]}, "run_times": ["r²SCAN+rVV10 relaxation, perturbation theory with a field and Allen–Feldman sums in our DFT code (104 atoms): 1,163 s on 16 vCPUs (AMD EPYC)."]}